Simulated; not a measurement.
{"fragment": "cyclo[CH2CH2CH2CH2CHCH]", "formula": "C6H10", "face": "Mo₃Si(110)", "about": "Part of a network of reactions for the thermal atomic layer deposition of Mo3Si on itself. The slab was cut from the crystal at rev-vdW-DF2's lattice (a = 4.891 Å), and is 6.7 Å thick, with its lowest 44% of atoms held and Si outermost. In rev-vdW-DF2 it had the lowest surface energy of 15 endings of 5 low-index faces that aren't polar, each in its smallest cell, at chemical potentials midway between those of the film's equilibria with its two neighbouring solids. In rev-vdW-DF2's tests of this slab with Cl, CO and an adatom, a finer k-mesh than the energies' moved an energy of adsorption by up to 0.008 eV (0.5%), a wider cell (where the site was the same) by 0.005 eV (0.3%), and more held layers by 0.05 eV (3.1%), where the percentages are of those energies' mean size.", "method": "Plane-wave PAW DFT. rev-vdW-DF2 made the structures and vibrations, from starts that learned potentials proposed, and r²SCAN+rVV10, optB88-vdW and RPBE are single points on those structures. optB88-vdW is close kin to rev-vdW-DF2, so their agreement shows little, and RPBE has no dispersion, so it binds large fragments too weakly. A star marks what is adsorbed. Each fragment is alone in its cell on a clean face, where a film that grows is crowded and rough. Energies are electronic, with no zero-point energy unless they say so. The slab is Mo48Si24, with its lowest 32 atoms held, in a cell of 1.35 nm² by 25 Å, with a dipole correction. Its k-mesh is 2×2 shifted for structures and 3×3 shifted for energies, which are extrapolated from a Gaussian smearing of 0.2 eV. Each energy had a search for lower electronic states. rev-vdW-DF2's also tested for a magnet, and the other methods have spin only where it found one. Free molecules and solids were relaxed in rev-vdW-DF2 too, in cells and meshes of their own, and each method has one cutoff for them and the slab. Atoms count as bonded within 1.22 times the sum of their covalent radii plus 0.1 Å, and hollows of different stacking aren't told apart. Wavenumbers are with the slab held still, so by the reduced mass the stretch of a bond to one of its atoms is too low, by up to about half where that atom is much the lighter.", "search": "The learned potential PET-MAD relaxed 112 starts, which were made by docking it at random sites. It then tried 96 changes to the lowest. Another learned potential relaxed 144 more starts. DFT relaxed 5 of the proposed structures.", "known_errors": ["Against 9 binding energies of H, O and small molecules on Ru, Rh and Ir, derived from measurements, the mean absolute error was 0.33 eV (29% of the mean size) in rev-vdW-DF2, 0.49 (43%) in r²SCAN+rVV10, 0.33 (29%) in optB88-vdW and 0.29 (25%) in RPBE. In rev-vdW-DF2, all of them were too strong. RPBE's error is mostly that of NH₃ and two alkanes, which it binds too weakly or not at all. In rev-vdW-DF2, 7 differences between them of over 0.2 eV (0.61 on average) were 25% off, and 100% had the right sign. So rev-vdW-DF2 missed our pass mark (0.2 eV and 25%, with differences under 50% off and 85% right in sign). Trends between faces are barely tested. No measured case had a halogen, a precursor or a large ligand, or was on Mo or a compound.", "A random 75 early fragments were searched again, about three times as hard and from another seed. In rev-vdW-DF2 that found a state over 0.1 eV lower (3% of a mean formation energy) in 6 of them, by at most 0.8 eV. The larger ones among them had had about 50 to 65 starts on PET-MAD, where later ones have 112."], "adsorption_energy_eV": {"reaction": "cyclo[CH2CH2CH2CH2CHCH](g) → cyclo[CH2CH2CH2CH2CHCH]*", "rev-vdW-DF2": -0.63, "r²SCAN+rVV10": -0.69, "optB88-vdW": -0.7, "RPBE": 0.29, "range": "0.99 eV, 171% of their mean size (0.07 eV without RPBE)", "signs": "differ, but only by RPBE's"}, "formation_energy_eV": {"reaction": "6 CH4(g) → cyclo[CH2CH2CH2CH2CHCH]* + 7 H2(g)", "rev-vdW-DF2": 4.6, "r²SCAN+rVV10": 5.23, "optB88-vdW": 4.51, "RPBE": 6.31, "range": "1.80 eV, 35% of their mean size (0.72 eV without RPBE)", "signs": "agree"}, "desorption": {"about": "Whole, by detailed balance with an ideal gas, assuming that every collision sticks with no barrier, on 15 sites a nm². It may react sooner. The adsorbate's atoms vibrate harmonically on a rigid slab, with imaginary modes and those under 50 cm⁻¹ raised to that, which understates the entropy of what is loosely bound.", "°C": [200, 300, 400], "rev-vdW-DF2_zero_point_change_on_adsorbing_eV": 0.01, "free_energy_of_adsorption_at_10_Pa_eV": {"rev-vdW-DF2": [0.59, 0.83, 1.07], "r²SCAN+rVV10": [0.53, 0.77, 1.01], "optB88-vdW": [0.51, 0.76, 0.99]}, "log10_rate_constant_per_s": {"rev-vdW-DF2": [10.2, 11.2, 11.9], "r²SCAN+rVV10": [9.6, 10.7, 11.5], "optB88-vdW": [9.4, 10.6, 11.3], "range": [0.8, 0.6, 0.6]}, "unbound_at_this_structure_or_too_weakly_bound_for_a_rate_in": ["RPBE"]}, "in_rev-vdW-DF2": {"bonded": "no bond to the slab", "bonds_to_the_slab_Å": "none, and the nearest contact is 2.69 Å", "own_bonds_Å": {"C1–C3": 1.35, "C3–C5": 1.5, "C5–C8": 1.53, "C8–C11": 1.53, "C1–C14": 1.5, "C11–C14": 1.53}, "bader_charge_e": -0.0, "bader_charges_e": {"C1": -0.09, "C3": -0.08, "C5": 0.03, "C8": 0.04, "C11": 0.05, "C14": 0.04}, "work_function_eV": {"clean": 4.7, "with_it": 4.22}, "largest_move_of_a_slab_atom_Å": 0.12, "wavenumbers_cm-1": "34 45 61 75 99 112 222 273 376 442 489 637 704 788 809 862 887 894 945 983 1027 1052 1052 1112 1125 1204 1222 1250 1307 1313 1323 1335 1376 1404 1411 1431 1442 1597 2873 2887 2896 2921 2925 2954 2970 2976 3038 3064", "poses_and_their_eV_above_it_on_the_structures_mesh": [["no bond to the slab", 0.0], ["no bond to the slab", 0.02]], "structure_Å": "C1 0.00 0.00 2.56; H2 -1.04 0.15 2.28; C3 0.88 1.02 2.40; H4 0.53 1.97 1.99; C5 2.28 0.99 2.93; H6 2.98 1.37 2.16; H7 2.33 1.74 3.75; C8 2.71 -0.38 3.45; H9 3.03 -1.01 2.59; H10 3.60 -0.28 4.09; C11 1.58 -1.09 4.18; H12 1.91 -2.07 4.57; H13 1.28 -0.49 5.06; C14 0.37 -1.28 3.26; H15 0.59 -2.07 2.51; H16 -0.51 -1.64 3.83"}, "run_times": ["a search for a fragment's poses with the learned potential PET-MAD (88 atoms): 580 s on 16 vCPUs (Intel Xeon).", "relaxations with a learned potential, and not DFT (88 atoms): 25 s on one shared H100.", "rev-vdW-DF2 relaxation of a slab, 6 runs (72 to 88 atoms): 31 to 522 s each on 16 vCPUs (AMD EPYC, Intel Xeon).", "rev-vdW-DF2 single point on a slab, with a search for lower electronic states, 3 runs (72 to 88 atoms): 15 to 457 s each on 16 vCPUs (AMD EPYC, Intel Xeon).", "r²SCAN+rVV10 single point on a slab, with a search for lower electronic states, 2 runs (72 to 88 atoms): 108 to 164 s each on 16 vCPUs (AMD EPYC).", "optB88-vdW single point on a slab, with a search for lower electronic states, 2 runs (72 to 88 atoms): 43 to 275 s each on 16 vCPUs (AMD EPYC, Intel Xeon).", "RPBE single point on a slab, with a search for lower electronic states, 2 runs (72 to 88 atoms): 35 to 100 s each on 16 vCPUs (AMD EPYC, Intel Xeon).", "rev-vdW-DF2 force constants of an adsorbate by finite differences in the DFT code, 3 runs (88 atoms): 538 to 662 s each on 16 vCPUs (AMD EPYC)."]}